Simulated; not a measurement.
{"formula": "LiLa2Al3", "space_group": "R-3m", "property": "relaxed structure and formation energy", "method": {"name": "r²SCAN", "program": "dft", "known_error": "On alloys and other crystals with few anions or none in our tests, it missed measured formation enthalpies by 0.05 eV per atom and volumes by 1.5% on average. Its competing phases and elements may have used any of our builds. Put on one zero, their energies agreed within 0.13 meV per atom in nine of ten, but about one magnetic run in fifty ended in another state."}, "notes": ["A learned potential took the relaxation's first steps, and DFT finished it. No distortion of lower symmetry was looked for, except any that an order of spins or orbitals brings, so the crystal may be unstable against one.", "The hull is built from a list of measured and predicted phases of these elements, in the same method. Most of those were relaxed by a learned potential and then loosely by DFT, which in a few left the potential's cell as it was.", "The states at the Fermi level are averaged over about 0.1 eV.", "The formation energy is relative to bcc Li, double hcp La and fcc Al.", "Our list of phases has no other structure of this formula, so none was compared."], "structure": {"cell": {"a": 5.794, "c": 14.043}, "sites": [["Li", "3a", 0, 0, 0], ["La", "6c", 0, 0, 0.3829], ["Al", "9d", 0.5, 0, 0.5]], "relaxed_in": "r²SCAN", "before_relaxation": {"source": "a calculated one from the Alexandria database", "space_group": "R-3m", "cell": {"a": 5.796, "c": 14.021}, "sites": [["Li", "3a", 0, 0, 0], ["La", "6c", 0, 0, 0.3831], ["Al", "9d", 0.5, 0, 0.5]]}}, "values": {"formation_energy_eV_per_atom": -0.418, "energy_above_hull_meV_per_atom": 8, "cohesive_energy_eV_per_atom": 3.79, "band_gap_eV": 0.0, "states_at_fermi_level_per_eV_per_atom": 0.5, "unenhanced_sommerfeld_coefficient_mJ_per_K2_per_mol_of_atoms": 1.18, "density_g_per_cm3": 4.46, "volume_Å3_per_atom": 22.68, "magnetic_order": "none", "dimensions_of_bonding": 3, "is_polar": false, "nearest_neighbours_Å": {"Li–Al": 2.88, "La–La": 3.29}, "neighbours": {"Li": "6 Al at 2.88 Å and 6 La at 3.42 Å [icosahedron]", "La": "4 La (1 at 3.29 and 3 at 3.62 Å), 9 Al (6 at 3.33 and 3 at 3.47 Å) and 3 Li at 3.42 Å", "Al": "2 Li at 2.88 Å, 4 Al at 2.90 Å and 6 La (4 at 3.33 and 2 at 3.47 Å) [icosahedron]"}, "lowest_mixture_of_other_formulas": [{"formula": "LaAl2", "space_group": "Fd-3m", "share_of_atoms": 0.5, "formation_energy_eV_per_atom": -0.541, "structure_is_from": "the Materials Project"}, {"formula": "LaAl", "space_group": "Cmcm", "share_of_atoms": 0.333, "formation_energy_eV_per_atom": -0.466, "structure_is_from": "the Materials Project"}, {"formula": "Li", "share_of_atoms": 0.167}], "energy_above_that_mixture_meV_per_atom": 8}, "notes_on_the_results": {"notes": ["The relaxed crystal is itself among the listed phases, one from Alexandria.", "No lower state came from starting with parallel or opposed spins."]}, "run_times": {"relaxation_and_ground_state": ["The learned potential PET-MAD, first guess at the structure, which DFT may not use (6 atoms): 13 s on 4 vCPUs (Intel Xeon).", "r²SCAN single point, 9 runs: from 6 s (6 atoms, 6×6×6 k-mesh, light settings) to 15 s (12 atoms, 108 k-points, spin-polarised, light settings) on 4 vCPUs (Intel Xeon), summing to 86 s.", "r²SCAN single point, 2 runs (12 atoms, 108 k-points, spin-polarised, light settings): 7 to 21 s each on 16 vCPUs (Intel Xeon).", "r²SCAN relaxation (6 atoms, 7×7×7 k-mesh, 5 steps): 12 s on 4 vCPUs (Intel Xeon).", "r²SCAN single point with band energies (6 atoms, 7×7×7 k-mesh, bands at 189 k-points): 12 s on 4 vCPUs (Intel Xeon).", "Together these used 16 vCPU-minutes."]}}